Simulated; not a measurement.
{"formula": "IrSnAs", "space_group": "P2_1/c", "property": "Mössbauer parameters", "of": {"nucleus": "119Sn"}, "method": {"name": "r²SCAN", "program": "dft", "known_error": "In our tests its isomer shifts missed 27 measured ones by 0.12 mm/s on average, and its splittings were typically a quarter off, and too large for tin(II)."}, "notes": ["The parameters are for atoms at rest. Velocities are for the γ ray of 23.87 keV. The splitting has the sign of eQVzz, for the excited level's tabulated quadrupole moment Q of −132 mb (Stone, IAEA, INDC(NDS)-0833, 2021).", "The isomer shift is against CaSnO₃ or SnO₂, from the density at the nucleus by a straight line that is fitted to the measured shifts of 27 sites. How well it ranks similar crystals hasn't been tested.", "Spin–orbit coupling is left out, which can move the gradients at and beside Ir and Sn. In our tests it moved some heavy elements' by next to nothing, and Bi's in Bi₂Se₃ by over half."], "structure": {"cell": {"a": 6.424, "b": 6.31, "c": 6.497, "beta": 112.39}, "sites": [["Ir", "4e", 0.2057, 0.0165, 0.1958], ["Sn", "4e", 0.3577, 0.6334, 0.1212], ["As", "4e", 0.1514, 0.1329, 0.8251]], "relaxed_in": "r²SCAN", "starting_structure": "a calculated one from the Alexandria database"}, "values": {"sites": {"Sn": {"isomer_shift_mm_per_s": 2.09, "quadrupole_splitting_mm_per_s": -1.62, "Vzz_1e21_V_per_m2": 19.4, "asymmetry": 0.16, "Vzz_axis": "towards a neighbouring As"}}}, "ground_state": {"method": "r²SCAN", "program": "dft", "energy_above_hull_meV_per_atom": 81, "magnetic_order": "none"}, "notes_on_the_results": {"notes": ["By Löwdin's projections, Sn's valence shell holds 1.53 s and 2.41 p electrons, of which the p orbital along the axis of Vzz holds 0.66 electrons, and the two across it 0.88 each on average. These counts move charge from anions to cations, so they compare only between sites with like neighbours, and to about 0.03 electron. In our tests such counts followed large changes of a gradient, but not always those of about 10%. In a few test crystals an s electron was worth about +3.6 mm/s of shift, and a p electron −0.4."]}, "run_times": {"this_property": ["r²SCAN single point with electric field gradients, 2 runs (12 atoms): 13 s (352 k-points) and 27 s (720 k-points) on 16 vCPUs (AMD EPYC).", "r²SCAN single point (12 atoms, 352 k-points): 23 s on 16 vCPUs (AMD EPYC).", "Together these used 17 vCPU-minutes."]}}